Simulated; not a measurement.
{"formula": "CaAgFeF6", "space_group": "P4_2nm", "property": "magnetic ground state among collinear orders", "method": {"name": "r²SCAN+U (U = 2.5 eV on Fe)", "program": "dft", "known_error": "On oxides and halides with a U in our tests, it told rightly whether a magnet has a net moment or is an antiferromagnet in 158 of 184, missed measured ordered moments by 0.3 μB on average, and gave an order to 10 of 11 that really have none. Its competing phases and elements may have used one too. Put on one zero, their energies agreed within 0.13 meV per atom in nine of ten, but about one magnetic run in fifty ended in another state."}, "notes": ["The moments are spins alone, and a site's is that within a sphere whose radius is about 0.4 of its atom's shortest bond.", "A label such as F1 counts that element's sites, in the structure's order.", "In our tests on five chlorides and bromides, the gap in r²SCAN with a U was up to 1.5 eV too narrow. We have tested no fluoride, whose gap may be several eV too narrow."], "caution": "Some of these results are doubtful; see the notes after them.", "values": {"magnetic_order": "antiferromagnetic", "kind_of_order_is_decided_in_this_method": true, "net_moment_μB_per_formula_unit": 0.0, "site_moments_μB": {"Fe": [4.09, -4.09], "F1": [0.08, -0.08], "F2": [0.08, -0.08], "F3": [0.09, -0.09]}, "list_of_orders": [{"order": "the ground state's order (spins opposed in all of the Fe–Fe pairs at 5.11 Å and half at 6.23 Å)", "energy_meV_per_magnetic_atom": -1.5}, {"order": "spins opposed in half of the Fe–Fe pairs at 5.11 Å and half at 6.23 Å", "energy_meV_per_magnetic_atom": -1.1}, {"order": "spins opposed in none of the Fe–Fe pairs at 5.11 Å and all at 6.23 Å", "energy_meV_per_magnetic_atom": -0.7}, {"order": "spins opposed in none of the Fe–Fe pairs at 5.11 Å and half at 6.23 Å", "energy_meV_per_magnetic_atom": -0.3}, {"order": "parallel spins", "energy_meV_per_magnetic_atom": 0}]}, "structure": {"cell": {"a": 5.105, "c": 10.158}, "sites": [["Ag", "2a", 0, 0, 0], ["Ca", "2a", 0, 0, 0.3273], ["Fe", "2a", 0, 0, 0.6643], ["F", "4c", 0.1744, 0.1744, 0.5167], ["F", "4c", 0.1922, 0.1922, 0.799], ["F", "4c", 0.2317, 0.2317, 0.1763]], "relaxed_in": "r²SCAN+U (U = 2.5 eV on Fe)", "starting_structure": "a calculated one from the Alexandria database"}, "ground_state": {"method": "r²SCAN+U", "program": "dft", "energy_above_hull_meV_per_atom": 40}, "notes_on_the_results": {"notes": ["By their coarse meshes of k-points, the list's energies can be several meV off.", "Spins are opposed in all of the Fe–Fe pairs at 5.11 Å and in half at 6.23 Å. The spins form (111) layers 1.7 Å apart, two up and two down.", "This is the lowest state found from eight collinear starts. The list's distances and energies, per Fe, are from rougher runs with fewer k-points, on the structure relaxed from parallel spins. With the full k-points, and relaxed only where that promised a gain, this state lies 1.5 meV per Fe below parallel spins. Relaxing this order promised next to no gain, so its structure is the one to which the parallel start relaxed. The list leaves out the state without moments, which lies at +3312."]}}